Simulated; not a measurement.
{"formula": "TiNb6Pt", "space_group": "Amm2", "property": "Bader charges", "method": {"name": "r²SCAN, with Bader's analysis of the density", "program": "our DFT code", "known_error": "In our tests on over 100 crystals, our DFT code's and VASP's mean charges of an element differed by 0.01 e in the median, and by about 0.3 e at most, in perchlorates, where our DFT code's match a calculation with all the electrons."}, "notes": ["Sites are numbered by element in the order of the structure's list, and are given only where an element's atoms differ by 0.05 e or more.", "A Bader charge is not an oxidation state: in a salt it's usually smaller, and in an alloy it also counts how the atoms share the space.", "Our own script averages the atoms' charges, and gives any maximum of the density on a bond between two like atoms of a non-metal or metalloid to those atoms.", "Electrons between the atoms, as in an electride, count as an atom's unless the density has a maximum there.", "The values leave out spin–orbit coupling."], "values": {"mean_charges_e": {"Ti": 1.09, "Nb": 0.15, "Pt": -2.02}, "charges_of_unlike_sites_e": {"Nb1": 0.35, "Nb2": -0.04, "Nb3": -0.01, "Nb4": 0.32}, "mean_basin_volumes_Å3": {"Ti": 11.1, "Nb": 17.2, "Pt": 24.1}}, "structure": {"cell": {"a": 4.501, "b": 9.433, "c": 6.509}, "sites": [["Ti", "2a", 0, 0, 0], ["Nb", "2a", 0, 0, 0.492], ["Nb", "2b", 0.5, 0, 0.2462], ["Nb", "4d", 0, 0.2494, 0.7473], ["Nb", "4e", 0.5, 0.2488, 0.9973], ["Pt", "2b", 0.5, 0, 0.7508]], "relaxed_in": "r²SCAN", "starting_structure": "a calculated one from the Alexandria database"}, "ground_state": {"method": "r²SCAN", "program": "our DFT code", "energy_above_hull_meV_per_atom": 51, "magnetic_order": "none"}, "run_times": {"this_property": ["Our DFT code, r²SCAN single point with Bader charges (8 atoms, 648 k-points): 44 s on 4 vCPUs (AMD EPYC)."]}}